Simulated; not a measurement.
{"formula": "FeAgZn2", "space_group": "R-3m", "property": "magnetic ground state among collinear orders", "method": {"name": "r²SCAN", "program": "dft", "known_error": "On metals of V to Ni other than oxides and halides in our tests, it told rightly whether a magnet has a net moment or is an antiferromagnet in 82 of 96, made strong magnets' net moments 14% too large on average, and gave moments to 13 of 22 that have no magnetic order. Its competing phases and elements may have used any of our builds. Put on one zero, their energies agreed within 0.13 meV per atom in nine of ten, but about one magnetic run in fifty ended in another state."}, "notes": ["The moments are spins alone, and a site's is that within a sphere whose radius is about 0.4 of its atom's shortest bond.", "r²SCAN puts the magnetic metals Cr, Fe and Co too low in energy beside many of their compounds, so one that has been made can seem unstable, most of all where that element is among its competing phases.", "Plain r²SCAN's moments in the antiferromagnetic metals that we tested were about right where the measured ones are large, but 1 to 2 μB too high where those are about 2 μB or less. Plain r²SCAN also gives moments, small or large, to many metals that have no magnetic order."], "caution": "Some of these results are doubtful; see the notes after them.", "structure": {"cell": {"a": 2.744, "c": 26.344}, "sites": [["Fe", "3a", 0, 0, 0], ["Ag", "3b", 0, 0, 0.5], ["Zn", "6c", 0, 0, 0.2548]], "relaxed_in": "r²SCAN", "starting_structure": "a calculated one from the Alexandria database"}, "values": {"magnetic_order": "antiferromagnetic", "kind_of_order_is_decided_in_this_method": true, "net_moment_μB_per_formula_unit": 0.0, "site_moments_μB": {"Fe": [2.85, -2.85], "Zn": [0.03, -0.03]}, "list_of_orders": [{"order": "the ground state's order (spins opposed in none of the Fe–Fe pairs at 2.74 Å and all at 8.94 Å)", "energy_meV_per_magnetic_atom": -9.0}, {"order": "spins opposed in none of the Fe–Fe pairs at 2.74 Å and half at 8.94 Å", "energy_meV_per_magnetic_atom": -0.5}, {"order": "parallel spins", "energy_meV_per_magnetic_atom": 0}, {"order": "spins opposed in 1/3 of the Fe–Fe pairs at 2.74 Å and 5/6 at 8.94 Å", "energy_meV_per_magnetic_atom": 96}]}, "ground_state": {"method": "r²SCAN", "program": "dft", "energy_above_hull_meV_per_atom": 88}, "notes_on_the_results": {"notes": ["By their coarse meshes of k-points, the list's energies can be several meV off.", "Spins are parallel out to 8.23 Å, and opposed in all of the Fe–Fe pairs at 8.92 Å and in all at 9.34 Å. The spins form alternating (001) layers, 8.8 Å apart.", "This is the lowest state found from eight collinear starts. The list's distances and energies, per Fe, are from rougher runs with fewer k-points, on the structure relaxed from parallel spins. With the two compared states relaxed and with the full k-points, this state lies 8.9 meV per Fe below parallel spins. The list leaves out further states, from +184 up."]}}